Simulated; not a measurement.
{"material": "amorphous SiO₂/largely crystalline HfO₂ with an oxide layer of 75% C and 25% Al", "family": "dipole layers between amorphous silica and largely crystalline hafnia", "design": {"dopant": "C", "codopant": "Al", "share": 25}, "added_cations_1e14_per_cm2": {"Al": 1.81, "C": 5.44}, "method": "Learned potentials made this structure. NEP89 quenched the two films, and PET-MAD relaxed them, and then, with every mass set to 25 u, melted the middle of the stack at 5000 K, held it at 3200 K for 4.5 ps, cooled it to 1400 K in 9 ps and then to 100 K, and relaxed it. r²SCAN at 500 eV (PAW, Γ point, dipole correction) then relaxed it for up to 12 steps, towards 0.12 eV/Å. Atoms tagged 0 stayed where the potentials put them, and those tagged 2 moved as one body. The undoped stacks' and crystalline oxides' values were calculated beforehand in the DFT code, with the same PAW files. A threshold shift is the vacuum step of a blank, which is the same stack with a layer of HfO₂, less this stack's. In trials with C alone, no chain of bonds joined the silica to the hafnia in 12 of 16 cells. The shift of such a cell is that of two separate faces with the oxide between them, and not of a bonded gate stack. About half of the carbon was free CO₂.", "check_against_measurements": "This method missed its check: for six elements, differences between mean shifts were 0.32 V off, where 0.25 was allowed and predicting no change gives 0.44. That supports a large change's direction, and not its size. The other quantities are unchecked. Measured with Al alone, in other stacks: +40 mV for each 10¹⁴/cm² (Suarez-Segovia et al., IEEE Electron Device Letters), and +0.12 V for 0.56 nm of its oxide (Zheng et al., IEEE Transactions on Electron Devices, 2022). No measured shift was compared for C.", "limits": "There is no silicon channel, gate metal or fixed charge, and the layer was put at the interface by hand. The potentials have no explicit long-range electrostatics. PET-MAD's energies favour large dipoles more than r²SCAN's do, so it probably exaggerates differences between layers. The slab's free faces can set its gap. The melt's height is fixed by an assumed volume for each oxide, which the added thickness mostly repeats.", "note": "This is one small glass. Its step scatters from glass to glass by 0.6 to 1.2 V, depending on the layer, so only the mean of many is a prediction. A state's shares are as the DFT code divides it among the atoms, and another division would give other shares.", "zero_of_the_shifts": "The blank only adds HfO₂ to HfO₂, which should shift nothing, yet its vacuum step lies 0.26 ± 0.05 V from that of the stack with no layer, for an unknown cause. So the zero of these shifts is unsure by about that much, and those from the blank were mostly more negative than the measured ones.", "threshold_shift_of_all_cells_V": {"mean": -0.354, "standard_error": 0.119, "cells": 121, "mean_from_the_stack_with_no_layer": -0.088}, "r2SCAN": {"vacuum_step_hafnia_less_silica_eV": -2.312, "slab_gap_eV": 3.646, "highest_filled_state_shares": {"Si": 0.0, "O": 0.94, "Hf": 0.02, "Al": 0.0, "C": 0.04}, "lowest_empty_state_shares": {"Si": 0.0, "O": 0.4, "Hf": 0.6, "Al": 0.0, "C": 0.0}, "threshold_shift_V": 0.446, "largest_force_left_eV_per_angstrom": 0.116, "dopants": {"Al": {"effective_coordination_number": 3.64, "oxygen_bond_angstrom": 1.738, "share_of_its_oxygens_on_Si": 0.12, "share_of_its_oxygens_on_Hf": 0.75}, "C": {"effective_coordination_number": 2.2, "oxygen_bond_angstrom": 1.196, "share_of_its_oxygens_on_Si": 0.0, "share_of_its_oxygens_on_Hf": 0.36}}, "Si_O_Si_bridges": 46, "oxygens_on_one_Si": 4, "O_O_bonds": 0}, "structure_from_the_learned_potentials": {"cell_angstrom": [10.5, 10.5, 30.0], "elements": "Si O O O O Si O Si O O O O O O O O Si O O O O Si Si O Si Si Si Si O O O O O O O O O Si O O O Si Si O O O Si O Si Si Si Si O O Si O O O O O O O Si Si O O Si Si O Si O O O O O O O Hf O O O O O O Hf Hf Hf Hf Hf Hf Hf O O Hf Hf Hf Hf Hf Hf Hf Hf Hf Hf O O O O O Hf O O O Hf O O Hf O O O O O O O O O O O O O Hf O O Hf O O O O O Hf O O O O O O O O O Al O C Al C O O C O C O C O O O O O O C", "tags": "00000110011001011111111110001000100000011011111001110100100101001111111022111212111212111222212111111221221221112122111222122212221122221112211211111111111111111111111", "positions_angstrom": [[9.438, 1.567, 7.471], [3.667, 6.087, 7.63], [10.252, 8.343, 5.85], [7.912, 2.169, 7.624], [0.241, 3.894, 8.752], [1.037, 9.204, 10.931], [4.801, 1.784, 14.288], [0.986, 3.529, 7.379], [6.335, 0.138, 7.385], [6.628, 5.589, 11.652], [4.331, 10.186, 10.352], [3.45, 8.221, 9.154], [4.907, 9.695, 5.494], [0.483, 2.299, 11.434], [9.073, 8.654, 8.35], [0.68, 3.817, 13.463], [10.45, 5.129, 12.816], [6.375, 0.524, 11.557], [3.68, 7.685, 14.828], [4.032, 10.177, 12.917], [2.402, 8.663, 11.652], [6.257, 6.989, 10.886], [7.634, 1.363, 12.076], [0.294, 5.237, 11.199], [9.948, 4.862, 9.834], [6.342, 1.71, 7.74], [2.511, 9.424, 8.564], [1.383, 8.343, 6.054], [0.061, 10.383, 11.447], [2.467, 2.821, 7.501], [5.47, 8.047, 7.434], [5.261, 2.635, 6.924], [7.224, 2.942, 12.293], [9.355, 0.16, 6.69], [1.267, 4.969, 6.704], [10.402, 2.577, 6.615], [9.43, 6.233, 9.09], [3.481, 10.419, 5.905], [10.253, 1.352, 8.865], [1.658, 10.102, 9.699], [5.469, 6.526, 9.535], [2.72, 5.62, 6.384], [3.902, 1.32, 13.052], [8.559, 4.18, 10.371], [5.752, 1.781, 9.278], [5.158, 7.984, 11.652], [0.862, 2.259, 13.051], [7.583, 8.795, 6.105], [6.082, 9.27, 6.57], [5.184, 1.057, 10.604], [4.001, 9.176, 11.632], [9.125, 7.704, 9.658], [2.229, 6.995, 5.62], [8.602, 1.357, 10.786], [9.071, 9.065, 6.761], [2.196, 9.582, 5.335], [10.464, 1.332, 14.066], [1.453, 8.596, 7.66], [3.56, 4.339, 5.717], [7.695, 7.726, 10.487], [3.37, 10.364, 7.546], [10.464, 8.059, 10.532], [4.518, 7.212, 8.443], [3.714, 2.834, 6.404], [8.194, 0.527, 13.337], [8.828, 4.898, 12.897], [9.368, 0.165, 14.426], [7.756, 4.402, 11.786], [2.356, 1.73, 13.304], [10.172, 1.211, 10.526], [4.293, 1.99, 11.596], [3.457, 1.497, 5.474], [0.264, 9.851, 22.638], [3.768, 2.078, 22.847], [5.785, 10.227, 16.149], [9.268, 0.583, 20.006], [7.14, 9.027, 18.688], [7.267, 0.605, 24.227], [9.249, 3.292, 21.041], [7.263, 9.851, 22.64], [5.428, 3.536, 20.977], [5.28, 6.069, 20.478], [1.965, 8.642, 21.12], [5.515, 7.012, 24.658], [7.158, 4.985, 20.513], [3.766, 0.604, 24.226], [7.359, 9.232, 16.567], [7.378, 9.886, 20.481], [10.256, 7.448, 15.421], [2.015, 8.442, 23.123], [9.016, 3.196, 23.143], [9.014, 4.57, 24.612], [2.017, 1.755, 24.662], [9.13, 7.257, 19.069], [5.516, 8.442, 23.123], [0.37, 9.874, 20.505], [3.517, 9.872, 20.427], [5.53, 2.364, 19.085], [5.476, 7.509, 19.015], [3.636, 4.796, 20.618], [1.834, 7.182, 18.497], [7.265, 5.862, 24.237], [3.765, 5.862, 24.237], [5.57, 8.818, 20.807], [9.015, 7.011, 24.658], [5.514, 9.816, 24.59], [4.493, 0.774, 19.479], [2.013, 4.57, 24.612], [5.516, 3.194, 23.144], [8.002, 3.367, 15.411], [0.108, 5.864, 18.747], [2.037, 5.996, 20.298], [0.265, 5.861, 24.236], [3.217, 4.348, 16.698], [3.763, 4.602, 22.658], [0.266, 0.605, 24.226], [5.878, 7.545, 16.977], [9.024, 7.795, 17.076], [3.56, 8.403, 18.958], [0.264, 4.603, 22.656], [5.515, 4.57, 24.611], [7.266, 4.604, 22.657], [8.628, 0.152, 15.883], [0.266, 2.08, 22.847], [9.018, 9.814, 24.591], [2.014, 7.011, 24.656], [7.126, 7.687, 15.179], [3.766, 7.326, 22.841], [0.264, 7.325, 22.839], [9.016, 8.441, 23.123], [8.946, 8.591, 20.872], [0.676, 2.651, 16.511], [2.017, 3.194, 23.143], [9.016, 1.754, 24.665], [7.265, 7.325, 22.84], [7.267, 2.08, 22.848], [1.971, 3.556, 21.016], [1.876, 0.463, 20.021], [0.298, 4.776, 20.554], [5.518, 1.754, 24.665], [2.016, 9.817, 24.591], [7.257, 6.405, 19.034], [6.94, 1.279, 20.173], [3.761, 9.85, 22.638], [10.043, 9.162, 14.432], [9.041, 5.857, 20.738], [0.372, 8.496, 19.024], [1.309, 7.255, 16.597], [8.47, 2.176, 19.948], [3.398, 5.754, 13.576], [2.419, 0.333, 16.577], [5.233, 1.317, 15.875], [0.224, 2.768, 17.527], [3.99, 3.861, 18.767], [5.738, 2.298, 17.181], [8.527, 4.372, 15.588], [0.234, 6.385, 13.787], [6.364, 6.873, 15.89], [10.249, 2.909, 18.612], [3.642, 4.715, 17.747], [7.451, 3.498, 19.198], [3.291, 1.083, 16.532], [9.135, 5.335, 15.851], [3.728, 5.977, 18.19], [6.147, 5.709, 15.677], [1.517, 10.11, 16.658], [3.543, 6.709, 14.211]]}, "structure_after_r2SCAN": {"cell_angstrom": [10.5, 10.5, 30.0], "elements": "Si O O O O Si O Si O O O O O O O O Si O O O O Si Si O Si Si Si Si O O O O O O O O O Si O O O Si Si O O O Si O Si Si Si Si O O Si O O O O O O O Si Si O O Si Si O Si O O O O O O O Hf O O O O O O Hf Hf Hf Hf Hf Hf Hf O O Hf Hf Hf Hf Hf Hf Hf Hf Hf Hf O O O O O Hf O O O Hf O O Hf O O O O O O O O O O O O O Hf O O Hf O O O O O Hf O O O O O O O O O Al O C Al C O O C O C O C O O O O O O C", "tags": "00000110011001011111111110001000100000011011111001110100100101001111111022111212111212111222212111111221221221112122111222122212221122221112211211111111111111111111111", "positions_angstrom": [[9.438, 1.567, 7.471], [3.667, 6.087, 7.63], [10.252, 8.343, 5.85], [7.912, 2.169, 7.624], [0.241, 3.894, 8.752], [1.032, 9.287, 10.928], [4.857, 2.114, 13.933], [0.986, 3.529, 7.379], [6.335, 0.138, 7.385], [6.666, 5.696, 11.683], [4.397, 10.186, 10.31], [3.45, 8.221, 9.154], [4.907, 9.695, 5.494], [0.521, 2.452, 11.323], [9.073, 8.654, 8.35], [0.85, 4.081, 13.329], [10.569, 5.354, 12.684], [6.327, 0.734, 11.577], [3.694, 7.435, 14.216], [4.022, 10.328, 12.853], [2.404, 8.751, 11.654], [6.265, 7.066, 10.884], [7.616, 1.546, 12.051], [0.394, 5.354, 11.082], [9.983, 4.887, 9.805], [6.342, 1.71, 7.74], [2.511, 9.424, 8.564], [1.383, 8.343, 6.054], [0.093, 10.502, 11.443], [2.467, 2.821, 7.501], [5.47, 8.047, 7.434], [5.261, 2.635, 6.924], [7.282, 3.118, 12.346], [9.355, 0.16, 6.69], [1.267, 4.969, 6.704], [10.402, 2.577, 6.615], [9.43, 6.233, 9.09], [3.481, 10.419, 5.905], [10.253, 1.352, 8.865], [1.674, 10.141, 9.684], [5.473, 6.561, 9.557], [2.72, 5.62, 6.384], [3.868, 1.475, 12.867], [8.608, 4.24, 10.403], [5.781, 1.828, 9.257], [5.173, 8.059, 11.662], [0.925, 2.521, 12.915], [7.583, 8.795, 6.105], [6.082, 9.27, 6.57], [5.158, 1.107, 10.533], [4.009, 9.246, 11.622], [9.138, 7.717, 9.652], [2.229, 6.995, 5.62], [8.614, 1.488, 10.794], [9.071, 9.065, 6.761], [2.196, 9.582, 5.335], [10.425, 1.74, 13.928], [1.453, 8.596, 7.66], [3.56, 4.339, 5.717], [7.706, 7.775, 10.473], [3.37, 10.364, 7.546], [10.447, 8.142, 10.547], [4.518, 7.212, 8.443], [3.714, 2.834, 6.404], [8.169, 0.694, 13.302], [8.951, 5.108, 12.836], [9.452, 0.509, 14.287], [7.823, 4.55, 11.802], [2.346, 1.859, 13.247], [10.177, 1.307, 10.513], [4.131, 2.05, 11.359], [3.457, 1.497, 5.474], [0.293, 10.592, 22.101], [3.797, 2.818, 22.309], [5.866, 10.751, 15.886], [9.315, 1.319, 19.445], [7.242, 9.578, 18.232], [7.296, 1.345, 23.69], [9.201, 4.018, 20.516], [7.292, 10.591, 22.102], [5.469, 4.23, 20.434], [5.334, 6.748, 20.004], [1.985, 9.352, 20.55], [5.544, 7.752, 24.12], [7.229, 5.624, 19.988], [3.795, 1.344, 23.688], [7.408, 9.664, 16.124], [7.406, 10.589, 19.969], [10.419, 7.832, 15.125], [2.044, 9.183, 22.585], [9.045, 3.936, 22.605], [9.043, 5.31, 24.074], [2.046, 2.495, 24.125], [9.157, 7.937, 18.632], [5.545, 9.182, 22.585], [0.403, 10.63, 19.957], [3.57, 10.573, 19.902], [5.569, 3.036, 18.576], [5.557, 8.164, 18.56], [3.667, 5.496, 20.052], [1.885, 7.939, 18.182], [7.294, 6.602, 23.7], [3.794, 6.602, 23.699], [5.62, 9.522, 20.324], [9.044, 7.751, 24.12], [5.543, 10.556, 24.052], [4.608, 1.394, 18.934], [2.042, 5.31, 24.074], [5.546, 3.934, 22.606], [8.148, 3.729, 15.278], [0.191, 6.596, 18.308], [2.046, 6.717, 19.951], [0.294, 6.601, 23.698], [3.35, 5.055, 16.161], [3.792, 5.342, 22.12], [0.295, 1.345, 23.688], [5.846, 8.0, 16.549], [9.056, 8.236, 16.617], [3.658, 9.074, 18.478], [0.293, 5.343, 22.119], [5.544, 5.31, 24.074], [7.295, 5.344, 22.119], [8.799, 0.551, 15.77], [0.295, 2.82, 22.31], [9.047, 10.555, 24.053], [2.043, 7.751, 24.118], [7.098, 8.122, 14.75], [3.795, 8.066, 22.303], [0.293, 8.065, 22.302], [9.045, 9.181, 22.585], [8.991, 9.338, 20.389], [1.04, 3.322, 16.176], [2.046, 3.934, 22.605], [9.045, 2.494, 24.127], [7.294, 8.065, 22.302], [7.296, 2.82, 22.311], [2.018, 4.244, 20.486], [1.946, 1.167, 19.442], [0.354, 5.457, 20.028], [5.547, 2.495, 24.127], [2.046, 10.557, 24.054], [7.307, 7.029, 18.555], [6.975, 1.976, 19.703], [3.79, 10.59, 22.1], [10.151, 9.534, 14.195], [9.088, 6.558, 20.248], [0.342, 9.237, 18.51], [1.481, 7.888, 16.267], [8.478, 2.87, 19.42], [3.564, 5.448, 13.02], [2.441, 0.935, 16.226], [5.31, 1.812, 15.532], [0.579, 3.542, 17.199], [3.918, 4.38, 18.253], [5.805, 2.94, 16.694], [8.677, 4.736, 15.433], [0.388, 6.667, 13.556], [6.402, 7.298, 15.499], [10.588, 3.776, 18.244], [3.635, 5.311, 17.284], [7.5, 4.16, 18.625], [3.39, 1.613, 16.214], [9.294, 5.703, 15.68], [3.639, 6.509, 17.894], [6.27, 6.108, 15.374], [1.487, 10.796, 16.277], [3.631, 6.431, 13.631]]}, "run_times": ["melt and quench of 2 cells with the learned potential PET-MAD, 64 runs (167 atoms): 2,160 to 5,905 s each on 4 vCPUs (AMD EPYC, Intel Xeon).", "r²SCAN relaxation, 125 runs (167 atoms): 148 to 845 s each on 16 vCPUs (AMD EPYC, Intel Xeon).", "HSE06 single point, 4 runs (167 atoms): 375 to 515 s each on 16 vCPUs (AMD EPYC)."]}